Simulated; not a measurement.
{"formula": "Na5AgS3", "space_group": "C2/c", "property": "spin–orbit splittings at the band edges", "method": {"name": "r²SCAN with spin–orbit coupling", "program": "dft", "known_error": "In our tests on 11 semiconductors with no atom heavier than tellurium, r²SCAN's split-off energies were typically 5% under the measured ones (in Carrier and Wei, arXiv:cond-mat/0403409), while its gaps are usually too narrow, and its spin splittings have had only one test against measurement (Sakano et al., arXiv:1205.3005)."}, "notes": ["The bands, and so the gap, were made self-consistent with spin–orbit coupling, with no atom moved.", "The crystal has an inversion, which with time reversal keeps every level twofold, so no band's spins are split.", "The remaining notes are on the crystal's structure and ground state.", "r²SCAN puts Cu's and Ag's filled d levels too high, so such a compound's gap is typically 0.6 to 1.1 eV too narrow, and can close."], "values": {"r²SCAN_gap_without_the_coupling_eV": 1.99, "r²SCAN_gap_with_the_coupling_eV": 1.99, "valence_top_at": "Γ", "conduction_bottom_at": "Γ", "valence_spin_splitting_meV": 0, "valence_spin_splitting_coefficient_α_eV_Å": 0, "conduction_spin_splitting_meV": 0, "conduction_spin_splitting_coefficient_α_eV_Å": 0}, "structure": {"cell": {"a": 14.337, "b": 6.43, "c": 9.122, "beta": 108.54}, "sites": [["Na", "4e", 0, 0.245, 0.25], ["Na", "8f", 0.1646, 0.2494, 0.585], ["Na", "8f", 0.1639, 0.2515, 0.0792], ["Ag", "4e", 0, 0.7377, 0.25], ["S", "4a", 0, 0, 0], ["S", "8f", 0.1641, 0.4959, 0.8319]], "relaxed_in": "r²SCAN", "starting_structure": "a calculated one from the Alexandria database"}, "ground_state": {"method": "r²SCAN", "program": "dft", "energy_above_hull_meV_per_atom": 36, "magnetic_order": "none"}, "notes_on_the_results": {"notes": ["Without the coupling, the valence edge at Γ has three levels within 62 meV. With it, the second pair of levels there lies 51 meV lower than the first, and the third 64 meV lower. The closest fit to one threefold level has a split-off energy of 11 meV. That doesn't count as a value, since unrelated levels can fit so small an energy by chance.", "Without the coupling, the conduction edge isn't a threefold level that lies clear of the other bands, so it gets no split-off energy."]}, "run_times": {"this_property": ["r²SCAN+SOC single point with band energies (18 atoms, 30 k-points, with a search for the band edges over many further k-points): 22 s on 16 vCPUs (Intel Xeon)."]}}